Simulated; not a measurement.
{"material": "amorphous Ge₂₅In₁₄Se₃₂Te₂₉", "family": "infrared chalcogenide glasses", "design": {"base": "Se", "second": "Ge", "second_percent": 25, "third": "Te", "third_percent": 29, "fourth": "In", "fourth_percent": 14}, "nominal_atomic_percent": {"Ge": 25.0, "In": 14.0, "Se": 32.0, "Te": 29.0}, "method": "One cell of this glass, which learned potentials quenched from the melt and DFT then relaxed. One cell's values scatter about the glass's. The melts were cooled under a load, which was chosen to bring six trial glasses near their measured densities. So fast a quench leaves more disorder than a real glass has, and the composition may really crystallise or unmix. VASP then calculated the cells in r²SCAN+rVV10 at one k-point, without spin. A cell counts as relaxed if no force is over 0.15 eV/Å. A learned potential proposes how the ions follow a strain or a field, and directions in which it slides are pinned. That can leave one cell's modulus a fifth too high. The moduli are Voigt's averages, an upper bound. Neighbours are counted within 0.4 Å of the sum of their covalent radii but not across four-membered rings, and their means are over the atoms. The mean bond length averages each kind of bond's median. The formation energy is from the elements' crystals and molecules, whose runs had their own cutoff and k-meshes, with no correction. The electrons' responses are plain r²SCAN's. The spectrum is of independent electrons on a finer mesh, with the empty bands raised by HSE06's shift. Tauc's line is fitted where α is 100,000 to 400,000 per cm. The index is at 1550 nm, from that spectrum alone. The index leaves out the defects' absorption, below the Tauc gap or under 0.25 eV in r²SCAN. A nearly gapless cell's index can be a fifth from the others'.", "check_against_measurements": {"summary": "Against measurements on chalcogenide films and glasses, this method's mean error, and its root-mean-square error in a change, were: density 3% low and 4% (32 cases, and 1 with no value); Young's modulus 14% low and 20% (32 cases); index 7% high and 11% (18 cases); dielectric constant κ 4% high and 24% (8 cases, and 2 with no value); Tauc gap 22% low and 29% (27 cases). Over amorphous materials of all sorts, they were 1% high and 2% for 50 bond lengths, and 1% high and 13% for 53 coordination numbers. Between like materials the Tauc gap did no better than predicting no change. There were too few cases to judge dielectric constant κ. No formation energy or thermal conductivity was compared.", "properties": {"density": {"bar": "met", "least_change_taken_as_resolved": "10%"}, "Young's modulus": {"bar": "missed, with an error in a change of 20%, against a bar of 13% and 44% for predicting no change", "least_change_taken_as_resolved": "22%"}, "refractive index": {"bar": "missed, with an error in a change of 11%, against a bar of 3.5% and 22% for predicting no change", "least_change_taken_as_resolved": "13%"}, "mean bond length": {"bar": "missed, with an error in a change of 2.7% among films, against a bar of 2% and 22% for predicting no change", "least_change_taken_as_resolved": "4%"}, "mean coordination number": {"bar": "missed, with an error in a change of 13% (15% among films), against a bar of 10% and 69% for predicting no change", "least_change_taken_as_resolved": "17%"}}, "failed": {"Tauc gap, between like materials": "an error in a change of 29%, against a bar of 9% and 24% for predicting no change"}}, "atoms_in_the_cell": {"Ge": 25, "In": 14, "Se": 32, "Te": 29}, "density_g_per_cm3": 5.222, "youngs_modulus_gpa": 27.774, "mean_coordination": 3.0, "mean_bond_length_angstrom": 2.637, "formation_energy_ev_per_atom": -0.201, "static_dielectric_constant": 19.133, "refractive_index": 3.452, "tauc_gap_ev": 0.796, "bulk_modulus_gpa": 20.479, "shear_modulus_gpa": 10.9, "electronic_dielectric_constant": 10.464, "hse06_gap_between_levels_at_gamma_ev": 0.879, "failures": [], "structure_from_the_learned_potential": {"cubic_cell_side_angstrom": 14.441, "positions_angstrom": {"Ge": [[10.076, 4.925, 12.059], [0.865, 3.573, 1.388], [13.714, 2.757, 3.276], [13.195, 10.065, 3.345], [1.112, 7.483, 2.314], [13.148, 2.649, 14.051], [9.869, 8.15, 8.026], [7.533, 0.249, 2.884], [13.145, 6.434, 8.805], [6.005, 13.635, 9.91], [6.831, 7.009, 9.52], [3.288, 8.347, 11.683], [6.243, 12.615, 2.207], [13.898, 3.105, 10.264], [4.556, 14.069, 5.636], [13.247, 13.968, 8.523], [4.521, 3.728, 2.648], [8.328, 6.95, 4.725], [10.519, 1.392, 10.44], [14.359, 9.814, 6.932], [9.883, 3.905, 3.489], [7.68, 5.672, 0.826], [5.169, 11.959, 6.844], [6.292, 1.407, 11.059], [7.246, 7.246, 11.959]], "In": [[2.551, 5.735, 9.533], [8.377, 13.222, 13.375], [4.677, 11.305, 13.293], [0.512, 13.249, 5.338], [10.952, 0.493, 5.124], [4.874, 5.678, 6.275], [0.039, 9.93, 14.199], [0.86, 3.907, 6.719], [4.848, 7.361, 2.814], [12.063, 13.231, 13.064], [3.815, 1.24, 13.524], [12.231, 9.917, 10.375], [9.867, 11.714, 2.193], [3.051, 11.123, 3.847]], "Se": [[14.364, 3.959, 12.374], [2.728, 13.797, 3.912], [12.24, 4.197, 8.939], [4.959, 5.484, 0.965], [2.241, 6.289, 11.997], [0.851, 6.522, 7.634], [3.799, 7.663, 5.156], [14.324, 8.167, 4.244], [11.735, 3.47, 2.041], [12.221, 10.609, 12.967], [10.134, 13.423, 11.249], [13.387, 0.767, 10.597], [11.93, 7.487, 7.057], [8.937, 6.137, 8.87], [8.559, 8.901, 6.162], [4.294, 2.622, 11.327], [7.185, 5.046, 5.403], [5.952, 1.18, 4.476], [7.624, 11.245, 0.736], [3.597, 8.698, 9.298], [9.866, 10.094, 9.346], [1.568, 3.151, 9.193], [0.072, 11.43, 1.919], [9.509, 2.595, 5.383], [13.165, 7.527, 10.861], [0.569, 0.437, 7.326], [13.15, 3.671, 5.418], [1.96, 11.097, 6.235], [2.929, 2.078, 1.439], [10.45, 6.14, 4.105], [4.175, 12.736, 0.921], [8.013, 3.585, 2.017]], "Te": [[14.224, 11.567, 9.223], [8.906, 12.97, 4.512], [8.088, 2.546, 9.674], [7.532, 8.091, 2.505], [10.534, 2.441, 13.008], [6.752, 11.65, 11.457], [2.068, 10.623, 12.218], [5.956, 9.046, 8.196], [10.42, 6.33, 14.384], [10.823, 13.92, 7.756], [11.035, 9.254, 2.251], [5.237, 4.948, 8.988], [6.758, 1.103, 13.655], [5.312, 8.384, 13.381], [1.871, 14.133, 12.201], [9.429, 8.408, 12.847], [1.954, 5.207, 3.282], [14.36, 0.043, 14.169], [12.585, 11.383, 5.517], [7.36, 4.738, 12.607], [5.858, 10.911, 4.264], [13.148, 0.152, 3.428], [10.479, 14.052, 0.802], [3.88, 1.166, 7.651], [3.001, 9.242, 1.716], [3.369, 3.307, 5.657], [7.368, 13.255, 7.744], [14.175, 7.209, 0.185], [3.55, 13.165, 9.331]]}}, "structure_relaxed_by_dft": {"cubic_cell_side_angstrom": 14.532, "positions_angstrom": {"Ge": [[10.023, 4.898, 12.074], [0.931, 3.626, 1.378], [13.837, 2.834, 3.291], [13.347, 10.17, 3.323], [1.161, 7.529, 2.347], [13.07, 2.588, 14.162], [9.922, 8.245, 8.216], [7.638, 0.296, 2.99], [13.276, 6.56, 8.834], [6.095, 13.622, 9.969], [6.831, 7.017, 9.548], [3.254, 8.37, 11.799], [6.292, 12.747, 2.252], [13.942, 3.227, 10.364], [4.555, 14.123, 5.71], [13.295, 14.218, 8.502], [4.42, 3.826, 2.629], [8.365, 6.905, 4.945], [10.528, 1.405, 10.574], [14.476, 9.977, 6.983], [9.975, 4.054, 3.401], [7.699, 5.955, 0.688], [5.176, 11.973, 6.876], [6.355, 1.325, 11.103], [7.202, 7.283, 11.998]], "In": [[2.622, 5.915, 9.522], [8.409, 13.227, 13.51], [4.738, 11.309, 13.383], [0.522, 13.394, 5.318], [11.057, 0.455, 5.014], [4.863, 5.513, 6.292], [0.102, 10.053, 14.26], [0.835, 3.84, 6.837], [4.966, 7.333, 2.903], [12.123, 13.321, 13.15], [3.911, 1.041, 13.663], [12.351, 10.061, 10.437], [9.932, 11.688, 2.195], [3.026, 11.239, 3.854]], "Se": [[14.233, 4.042, 12.526], [2.758, 13.927, 3.919], [12.316, 4.353, 8.99], [4.847, 5.553, 0.936], [2.267, 6.275, 12.047], [0.838, 6.54, 7.577], [3.846, 7.6, 5.239], [14.452, 8.275, 4.263], [11.935, 3.766, 2.035], [12.326, 10.683, 13.052], [10.169, 13.512, 11.349], [13.47, 0.875, 10.616], [12.003, 7.697, 7.179], [9.02, 6.209, 9.045], [8.512, 8.91, 6.386], [4.32, 2.454, 11.411], [7.295, 4.97, 5.651], [5.997, 1.139, 4.597], [7.649, 11.271, 0.799], [3.639, 8.66, 9.409], [9.956, 10.239, 9.451], [1.55, 3.276, 9.358], [0.15, 11.55, 1.91], [9.506, 2.504, 5.104], [13.416, 7.701, 10.869], [0.642, 0.448, 7.361], [13.211, 3.594, 5.474], [1.998, 11.224, 6.288], [2.941, 2.059, 1.464], [10.539, 6.14, 4.425], [4.242, 12.858, 0.865], [8.138, 3.853, 1.919]], "Te": [[14.26, 11.799, 9.234], [9.014, 12.957, 4.525], [8.132, 2.407, 9.625], [7.666, 8.084, 2.75], [10.454, 2.423, 13.169], [6.836, 11.637, 11.563], [2.118, 10.757, 12.257], [6.028, 9.047, 8.16], [10.445, 6.391, 14.345], [10.882, 14.169, 7.725], [11.222, 9.262, 2.219], [5.264, 4.903, 9.068], [6.867, 1.079, 13.712], [5.286, 8.4, 13.502], [1.906, 14.164, 12.193], [9.436, 8.434, 12.753], [1.877, 5.233, 3.381], [14.469, 0.009, 14.162], [12.716, 11.534, 5.478], [7.268, 4.771, 12.58], [5.823, 10.997, 4.301], [13.281, 0.209, 3.328], [10.516, 14.075, 0.828], [3.874, 1.123, 7.765], [3.094, 9.252, 1.794], [3.306, 3.179, 5.667], [7.419, 13.176, 7.798], [14.335, 7.314, 0.2], [3.627, 13.167, 9.428]]}}, "run_times": ["melt and quench on a learned NEP in LAMMPS, and an anneal on PET-MAD-S 1.6, 6 runs (100 atoms): 721 to 1,173 s each on 4 vCPUs (AMD EPYC, Intel Xeon).", "r²SCAN+rVV10 relaxation in VASP, 6 runs (100 atoms): 494 to 1,760 s each on 16 vCPUs (AMD EPYC, Intel Xeon).", "r²SCAN response to a field in VASP, 4 runs (100 atoms): 1,304 to 3,728 s each on 16 vCPUs (AMD EPYC, Intel Xeon).", "r²SCAN+rVV10 force constants in VASP, 3 runs (100 atoms): 373 to 969 s each on 16 vCPUs (AMD EPYC, Intel Xeon).", "r²SCAN+rVV10 elastic constants in VASP, 6 runs (100 atoms): 627 to 1,784 s each on 16 vCPUs (AMD EPYC, Intel Xeon).", "HSE06 levels in VASP, 4 runs (100 atoms): 212 to 301 s each on 16 vCPUs (AMD EPYC).", "r²SCAN optical spectrum in VASP, 4 runs (100 atoms): 442 to 633 s each on 16 vCPUs (AMD EPYC, Intel Xeon).", "r²SCAN+rVV10 force constants in VASP, with no result: 342 s on 16 vCPUs (AMD EPYC)."]}